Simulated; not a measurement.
{"formula": "Co4Pt3", "space_group": "I4/mmm", "property": "phonon-limited electrical resistivity", "method": {"name": "Harmonic phonons and their coupling to each spin's electrons by linear response in PBEsol, without spin–orbit coupling, and then the Boltzmann equation with the spins held in the ground state's order, whose result our own script scales to the converged plasma energies", "program": "dft", "known_error": "It leaves out magnons and disorder of the spins, and in our tests it gave 0.24 to 0.79 times the measured resistivities of seven magnets that are ordered at 300 K, and Fe's current a polarisation of 21%, against 77% measured in a film (arXiv:2412.20531)."}, "notes": ["Its metals are perfectly ordered here, and a real alloy of them may not be. The resistivity is the ordered model's. Scattering by disorder is left out, and can far outweigh the phonons', so the disordered alloy's may be many times higher.", "The mesh of phonons stands for a supercell 13 Å wide.", "The resistivity that is given without an axis is the inverse of the conductivity's mean over directions, any mean free path is a mean too, and each plasma energy a root mean square.", "The current is shared between the spins by Ziman's formula, as if only phonons scattered, and no collision flipped a spin.", "Magnons and disorder of the spins are left out. They add to the resistivity and mix the two spins' currents, the more so the nearer the ordering temperature is, which isn't calculated here. Spin–orbit coupling, which mixes the spins, is left out too, and may matter with Pt.", "A magnet's phonons are interpolated plainly, with no correction from the mesh for the Fermi surface, which can put λ a fifth or more off.", "These numbers are for spins that are held in order, which can itself make directions differ. If the real crystal orders only below 300 K, or not at all, then at 300 K its current isn't polarised, and any disordered moments may scatter more than the phonons do.", "It's in PBEsol since we don't run r²SCAN's linear response on magnets.", "The remaining notes are on the crystal's structure and ground state.", "r²SCAN puts the magnetic metals Cr, Fe and Co too low in energy beside many of their compounds, so one that has been made can seem unstable, most of all where that element is among its competing phases.", "r²SCAN can give a metal moments that are too large, or that the real one lacks, and can choose the wrong order."], "caution": "Some of these results are doubtful; see the notes after them.", "structure": {"cell": {"a": 2.675, "c": 25.184}, "sites": [["Co", "4e", 0, 0, 0.1354], ["Co", "4e", 0, 0, 0.4263], ["Pt", "2a", 0, 0, 0], ["Pt", "4e", 0, 0, 0.2924]], "relaxed_in": "r²SCAN", "starting_structure": "a calculated one from the Alexandria database"}, "values": {"resistivity_300K_microohm_cm": 5.0, "resistivity_by_axis_300K_microohm_cm": {"a": 4.6, "c": 6.2}, "current_weighted_mean_free_path_300K_nm": 29, "currents_spin_polarisation_towards_the_majority_percent": 86, "largest_size_of_that_polarisation_along_any_direction_percent": 92, "carriers_by_spin": {"majority": {"plasma_energy_eV": 5.2, "states_at_fermi_level_per_eV_per_atom": 0.19, "electron_phonon_coupling_lambda": 0.14, "transport_electron_phonon_coupling": 0.14}, "minority": {"plasma_energy_eV": 3.9, "states_at_fermi_level_per_eV_per_atom": 0.78, "electron_phonon_coupling_lambda": 0.98, "transport_electron_phonon_coupling": 0.99}}}, "ground_state": {"method": "r²SCAN", "program": "dft", "energy_above_hull_meV_per_atom": 71, "magnetic_order": "ferromagnetic"}, "notes_on_the_results": {"notes": ["The values aren't for the structure given, but for the one to which it relaxes again in PBEsol, where its volume is 2.3% smaller. The moments within its atoms' spheres are 13% below the ground state's, and its net moment is 7.84 μB per formula unit, against the ground state's 8.78.", "Any mean free path isn't scaled to the converged plasma energies, and its convergence wasn't checked. With an eighth of the points on the mesh for the Fermi surface, the resistivity differs by up to 11%. For any spin that carries much of the current, the full mesh's density of states is within 3% of the converged one. The phonons' own mesh wasn't refined. The phonons were calculated directly at none of the wavevectors that would double the primitive cell, so an instability there could be missed."]}, "run_times": {"this_property": ["PBEsol single point, 2 runs (7 atoms, spin-polarised): 7 s (121 k-points) and 22 s (968 k-points) on 4 vCPUs (Intel Xeon).", "PBEsol relaxation (7 atoms, 400 k-points, spin-polarised, 6 steps): 24 s on 4 vCPUs (Intel Xeon).", "PBEsol DFPT electron–phonon coupling with its ground state and Boltzmann resistivity (7 atoms, 675 k-points, 25-point q-mesh, 5,400-point fine k- and q-mesh, spin-polarised): 1.8 h on 60 vCPUs (Intel Xeon).", "Together these used 107 vCPU-hours."]}}